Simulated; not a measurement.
{"material": "amorphous SiO₂/largely crystalline HfO₂ with an oxide layer of 50% Dy and 50% Po", "family": "dipole layers between amorphous silica and largely crystalline hafnia", "design": {"dopant": "Dy", "codopant": "Po", "share": 50}, "added_cations_1e14_per_cm2": {"Dy": 3.63, "Po": 3.63}, "method": "Learned potentials made this structure. NEP89 quenched the two films, and PET-MAD relaxed them, and then, with every mass set to 25 u, melted the middle of the stack at 5000 K, held it at 3200 K for 4.5 ps, cooled it to 1400 K in 9 ps and then to 100 K, and relaxed it. r²SCAN in our DFT code at 500 eV (PAW, Γ point, dipole correction) then relaxed it for up to 12 steps, towards 0.12 eV/Å. Atoms tagged 0 stayed where the potentials put them, and those tagged 2 moved as one body. The undoped stacks' and crystalline oxides' values were calculated beforehand in our DFT code, with the same PAW files. A threshold shift is the vacuum step of a blank, which is the same stack with a layer of HfO₂, less this stack's. The learned potential is poor for open 4f shells, so it melted Y in place of Dy, and only the DFT relaxation tells the two apart. There Dy is trivalent, with its 4f electrons held in the core, so their levels are left out of the gap.", "check_against_measurements": "This method missed its check: for six elements, differences between mean shifts were 0.32 V off, where 0.25 was allowed and predicting no change gives 0.44. That supports a large change's direction, and not its size. The other quantities are unchecked. Measured with Dy alone, in other stacks: about −0.25 V from a 1 nm cap, of which an unknown share reached the interface (Van Elshocht et al., Journal of Vacuum Science and Technology B 27, 209, 2009). No measured shift was compared for Po.", "limits": "There is no silicon channel, gate metal or fixed charge, and the layer was put at the interface by hand. The potentials have no explicit long-range electrostatics. PET-MAD's energies favour large dipoles more than r²SCAN's do, so it probably exaggerates differences between layers. The slab's free faces can set its gap. The melt's height is fixed by an assumed volume for each oxide, which the added thickness mostly repeats.", "note": "This is one small glass. Its step scatters from glass to glass by 0.6 to 1.2 V, depending on the layer, so only the mean of many is a prediction. A state's shares are as our DFT code divides it among the atoms, and another division would give other shares.", "caution": "Some of these results are doubtful; see the notes after them.", "zero_of_the_shifts": "The blank only adds HfO₂ to HfO₂, which should shift nothing, yet its vacuum step lies 0.26 ± 0.05 V from that of the stack with no layer, for an unknown cause. So the zero of these shifts is unsure by about that much, and those from the blank were mostly more negative than the measured ones.", "threshold_shift_of_all_cells_V": {"mean": -0.681, "standard_error": 0.073, "cells": 126, "mean_from_the_stack_with_no_layer": -0.402}, "r2SCAN": {"vacuum_step_hafnia_less_silica_eV": -1.875, "slab_gap_eV": 3.577, "highest_filled_state_shares": {"Si": 0.02, "O": 0.95, "Hf": 0.01, "Po": 0.0, "Dy": 0.02}, "lowest_empty_state_shares": {"Si": 0.01, "O": 0.5, "Hf": 0.04, "Po": 0.44, "Dy": 0.01}, "threshold_shift_V": -0.207, "largest_force_left_eV_per_angstrom": 0.116, "dopants": {"Dy": {"effective_coordination_number": 5.12, "oxygen_bond_angstrom": 2.249, "share_of_its_oxygens_on_Si": 0.4, "share_of_its_oxygens_on_Hf": 0.55}, "Po": {"effective_coordination_number": 4.3, "oxygen_bond_angstrom": 2.123, "share_of_its_oxygens_on_Si": 0.33, "share_of_its_oxygens_on_Hf": 0.47}}, "Si_O_Si_bridges": 41, "oxygens_on_one_Si": 14, "O_O_bonds": 0}, "structure_from_the_learned_potentials": {"cell_angstrom": [10.5, 10.5, 29.0], "elements": "Si Si Si O O Si O Si O O O O O Si O Si O Si O O O Si O O Si O O O O O Si Si Si O Si Si O Si O O O O Si O Si O O O O O Si Si O O O Si Si O O O Si O O Si O O O O O O O O Hf O O O Hf O O O O O O O O O O O Hf Hf O O O O Hf O Hf Hf Hf Hf Hf O O O O Hf O Hf O Hf Hf O O O O Hf O O Hf O Hf Hf Hf O O Hf Hf O Hf Hf O O O O Hf O O O O O O O O O O O O Po Dy Dy O O O Dy Po O O O O Po Po O Dy O O O", "tags": "1000001001111010101000100000111111001100000110100011111111101111011010001222122122122221111112211121212112121222112111222112211122122121112212211111111111111111111111", "positions_angstrom": [[7.081, 9.687, 16.583], [4.351, 6.326, 8.702], [2.448, 8.462, 7.853], [2.838, 4.144, 6.013], [7.627, 9.33, 5.155], [5.653, 1.527, 7.602], [5.056, 0.847, 8.932], [7.677, 0.293, 5.849], [6.146, 0.677, 6.283], [6.641, 2.779, 14.081], [5.843, 5.535, 11.418], [3.761, 6.384, 10.201], [4.936, 9.036, 10.243], [7.079, 5.138, 5.955], [7.306, 10.021, 10.315], [1.261, 4.443, 6.262], [7.709, 2.787, 11.256], [0.442, 7.311, 6.203], [3.192, 0.38, 10.782], [1.574, 8.473, 6.469], [0.241, 3.421, 5.461], [9.214, 2.897, 5.778], [9.897, 3.52, 12.567], [8.537, 1.519, 5.119], [8.112, 7.9, 5.785], [5.745, 7.101, 8.543], [7.882, 7.853, 7.406], [10.353, 6.924, 7.654], [9.648, 3.961, 9.916], [9.343, 10.115, 11.784], [0.09, 7.581, 9.124], [8.93, 10.041, 10.222], [7.272, 6.286, 11.26], [0.332, 6.245, 9.958], [7.291, 6.694, 8.395], [4.309, 4.074, 6.691], [3.55, 1.628, 13.215], [6.24, 9.158, 11.194], [3.362, 9.729, 8.201], [4.557, 2.524, 7.004], [8.149, 4.062, 5.394], [8.451, 0.153, 7.267], [8.473, 1.536, 8.136], [9.489, 8.662, 9.615], [4.076, 10.252, 9.575], [7.405, 5.312, 7.547], [1.443, 8.454, 9.115], [3.285, 7.091, 7.767], [7.002, 2.208, 8.205], [9.685, 7.836, 5.351], [2.744, 0.513, 12.359], [8.887, 3.858, 11.371], [7.946, 6.438, 9.796], [4.476, 7.393, 12.637], [8.334, 5.326, 11.96], [10.299, 0.07, 13.038], [1.786, 4.756, 12.438], [9.228, 0.946, 9.47], [1.128, 0.758, 12.388], [4.376, 4.826, 8.126], [4.326, 6.097, 11.69], [1.049, 1.702, 15.279], [1.553, 4.26, 10.834], [0.574, 4.673, 9.56], [0.984, 4.418, 7.882], [3.424, 5.011, 12.434], [0.963, 6.024, 12.98], [9.368, 2.627, 7.376], [7.115, 4.583, 16.409], [7.318, 6.586, 5.221], [1.026, 5.926, 5.625], [5.529, 4.662, 5.766], [1.341, 9.956, 19.643], [3.929, 6.264, 22.059], [6.416, 1.017, 23.818], [3.929, 9.763, 22.061], [6.598, 2.906, 19.712], [6.458, 6.264, 21.861], [1.211, 6.26, 21.882], [7.723, 4.605, 19.372], [6.415, 4.515, 23.815], [3.616, 1.01, 23.879], [3.315, 0.839, 16.18], [8.856, 8.011, 23.881], [1.17, 4.51, 23.838], [6.416, 8.02, 23.811], [9.185, 2.757, 22.067], [0.111, 9.36, 14.053], [9.124, 1.068, 18.538], [4.026, 4.458, 18.119], [5.476, 8.082, 20.21], [2.394, 4.261, 19.29], [6.3, 10.164, 15.258], [6.458, 9.771, 21.857], [2.468, 6.261, 23.462], [1.702, 3.647, 13.689], [1.094, 6.048, 19.524], [9.088, 4.293, 17.407], [10.303, 1.008, 22.362], [2.903, 2.41, 14.978], [7.709, 9.762, 23.446], [0.462, 8.012, 19.868], [1.212, 9.762, 21.881], [10.367, 2.829, 18.203], [5.207, 4.475, 20.24], [2.467, 2.759, 23.461], [5.314, 5.991, 18.088], [10.3, 4.508, 22.364], [8.612, 9.664, 19.082], [7.708, 6.261, 23.448], [2.467, 9.761, 23.462], [9.185, 9.759, 22.065], [0.276, 10.214, 17.955], [3.046, 8.432, 15.728], [6.46, 2.76, 21.859], [1.123, 2.786, 19.783], [5.141, 2.766, 18.257], [5.288, 0.816, 20.179], [7.708, 2.758, 23.448], [3.616, 8.011, 23.878], [5.047, 4.513, 22.342], [6.729, 9.768, 19.834], [6.516, 6.21, 19.741], [1.213, 2.755, 21.879], [3.931, 2.762, 22.063], [9.441, 8.086, 18.033], [10.284, 3.061, 14.43], [7.987, 7.34, 19.278], [5.046, 8.015, 22.34], [5.048, 1.013, 22.342], [2.7, 6.413, 18.158], [1.172, 8.012, 23.839], [8.854, 4.508, 23.879], [2.897, 9.327, 18.536], [10.301, 8.011, 22.364], [0.073, 4.51, 20.332], [7.747, 1.203, 20.018], [2.408, 1.254, 19.457], [1.172, 1.012, 23.839], [8.858, 1.007, 23.88], [10.484, 1.015, 20.243], [9.186, 6.26, 22.069], [3.615, 4.512, 23.877], [2.883, 9.62, 13.221], [3.57, 3.829, 16.289], [10.12, 4.804, 15.64], [8.086, 6.694, 14.441], [4.589, 8.85, 14.118], [10.261, 6.892, 14.569], [1.295, 9.921, 15.913], [7.909, 8.335, 16.723], [10.117, 5.987, 18.191], [5.296, 7.069, 15.518], [4.13, 0.771, 18.214], [4.054, 7.8, 17.479], [0.204, 8.008, 16.422], [9.325, 1.203, 13.71], [8.828, 2.756, 15.848], [5.884, 10.052, 12.49], [6.875, 2.252, 16.046], [6.491, 5.599, 14.708], [5.976, 9.849, 17.866], [7.325, 1.311, 12.666], [7.021, 7.822, 11.703], [8.133, 0.436, 16.79], [7.823, 2.648, 18.033]]}, "structure_after_r2SCAN": {"cell_angstrom": [10.5, 10.5, 29.0], "elements": "Si Si Si O O Si O Si O O O O O Si O Si O Si O O O Si O O Si O O O O O Si Si Si O Si Si O Si O O O O Si O Si O O O O O Si Si O O O Si Si O O O Si O O Si O O O O O O O O Hf O O O Hf O O O O O O O O O O O Hf Hf O O O O Hf O Hf Hf Hf Hf Hf O O O O Hf O Hf O Hf Hf O O O O Hf O O Hf O Hf Hf Hf O O Hf Hf O Hf Hf O O O O Hf O O O O O O O O O O O O Po Dy Dy O O O Dy Po O O O O Po Po O Dy O O O", "tags": "1000001001111010101000100000111111001100000110100011111111101111011010001222122122122221111112211121212112121222112111222112211122122121112212211111111111111111111111", "positions_angstrom": [[7.494, 9.517, 16.333], [4.351, 6.326, 8.702], [2.448, 8.462, 7.853], [2.838, 4.144, 6.013], [7.627, 9.33, 5.155], [5.653, 1.527, 7.602], [5.076, 0.828, 8.935], [7.677, 0.293, 5.849], [6.146, 0.677, 6.283], [6.746, 2.656, 14.041], [5.939, 5.515, 11.364], [3.798, 6.386, 10.212], [4.986, 8.974, 10.195], [7.079, 5.138, 5.955], [7.352, 9.932, 10.186], [1.261, 4.443, 6.262], [7.768, 2.73, 11.238], [0.442, 7.311, 6.203], [3.21, 0.235, 10.766], [1.574, 8.473, 6.469], [0.241, 3.421, 5.461], [9.214, 2.897, 5.778], [9.962, 3.45, 12.535], [8.537, 1.519, 5.119], [8.112, 7.9, 5.785], [5.745, 7.101, 8.543], [7.882, 7.853, 7.406], [10.353, 6.924, 7.654], [9.706, 3.904, 9.894], [9.324, 10.11, 11.736], [0.133, 7.53, 9.131], [8.969, 10.012, 10.154], [7.361, 6.269, 11.233], [0.375, 6.191, 9.959], [7.291, 6.694, 8.395], [4.309, 4.074, 6.691], [3.695, 1.55, 13.06], [6.303, 9.121, 11.115], [3.362, 9.729, 8.201], [4.557, 2.524, 7.004], [8.149, 4.062, 5.394], [8.451, 0.153, 7.267], [8.473, 1.536, 8.136], [9.554, 8.627, 9.618], [4.122, 10.199, 9.55], [7.405, 5.312, 7.547], [1.479, 8.41, 9.134], [3.285, 7.091, 7.767], [7.002, 2.208, 8.205], [9.685, 7.836, 5.351], [2.828, 0.398, 12.337], [8.947, 3.797, 11.341], [8.005, 6.47, 9.771], [4.502, 7.285, 12.679], [8.421, 5.28, 11.894], [10.371, -0.062, 12.96], [1.965, 4.628, 12.328], [9.261, 0.94, 9.45], [1.207, 0.639, 12.343], [4.376, 4.826, 8.126], [4.419, 6.041, 11.66], [1.356, 1.545, 15.179], [1.656, 4.166, 10.742], [0.619, 4.626, 9.534], [0.984, 4.418, 7.882], [3.598, 4.851, 12.332], [1.174, 5.913, 12.859], [9.368, 2.627, 7.376], [7.349, 4.392, 16.305], [7.318, 6.586, 5.221], [1.026, 5.926, 5.625], [5.529, 4.662, 5.766], [1.716, 9.76, 19.432], [4.31, 6.049, 21.829], [6.798, 0.802, 23.588], [4.311, 9.548, 21.831], [6.955, 2.663, 19.516], [6.84, 6.049, 21.632], [1.593, 6.045, 21.653], [8.093, 4.419, 19.2], [6.797, 4.3, 23.586], [3.998, 0.795, 23.649], [3.752, 0.712, 15.945], [9.238, 7.796, 23.652], [1.552, 4.295, 23.609], [6.798, 7.805, 23.582], [9.567, 2.542, 21.837], [0.208, 9.176, 13.89], [9.506, 0.871, 18.314], [4.395, 4.284, 17.969], [5.801, 7.868, 19.969], [2.753, 4.065, 19.101], [6.689, 9.976, 15.015], [6.84, 9.556, 21.628], [2.849, 6.046, 23.232], [1.894, 3.509, 13.56], [1.455, 5.85, 19.334], [9.409, 4.119, 17.27], [10.685, 0.794, 22.132], [3.182, 2.294, 14.852], [8.09, 9.547, 23.216], [0.831, 7.819, 19.664], [1.594, 9.547, 21.651], [10.721, 2.649, 17.981], [5.558, 4.257, 20.006], [2.849, 2.544, 23.232], [5.682, 5.811, 17.889], [10.682, 4.293, 22.134], [9.037, 9.472, 18.879], [8.09, 6.046, 23.219], [2.849, 9.546, 23.233], [9.567, 9.544, 21.835], [0.68, 9.979, 17.72], [3.426, 8.344, 15.708], [6.842, 2.545, 21.629], [1.482, 2.59, 19.558], [5.519, 2.569, 18.032], [5.684, 0.622, 19.945], [8.09, 2.543, 23.218], [3.998, 7.796, 23.648], [5.429, 4.298, 22.113], [7.145, 9.519, 19.598], [6.893, 6.009, 19.524], [1.594, 2.54, 21.65], [4.313, 2.547, 21.833], [9.858, 7.911, 17.809], [10.537, 2.888, 14.313], [8.26, 7.239, 19.0], [5.428, 7.8, 22.11], [5.43, 0.798, 22.112], [3.082, 6.24, 18.019], [1.553, 7.797, 23.609], [9.236, 4.293, 23.65], [3.356, 9.137, 18.496], [10.683, 7.796, 22.134], [0.428, 4.301, 20.105], [8.125, 0.96, 19.801], [2.766, 1.078, 19.196], [1.554, 0.798, 23.609], [9.24, 0.792, 23.651], [10.859, 0.82, 20.013], [9.568, 6.046, 21.84], [3.996, 4.298, 23.647], [2.993, 9.596, 13.344], [3.943, 3.713, 16.119], [10.409, 4.662, 15.511], [8.263, 6.414, 14.327], [4.82, 8.781, 14.066], [10.431, 6.711, 14.41], [1.619, 9.705, 15.599], [8.374, 8.192, 16.448], [10.454, 5.831, 18.025], [5.648, 7.019, 15.425], [4.495, 0.57, 18.018], [4.456, 7.628, 17.407], [0.604, 7.797, 16.2], [9.476, 1.082, 13.698], [9.067, 2.671, 15.691], [5.946, 10.046, 12.381], [7.152, 2.121, 15.956], [6.652, 5.409, 14.65], [6.376, 9.63, 17.625], [7.467, 1.209, 12.625], [7.062, 7.797, 11.712], [8.498, 0.286, 16.587], [8.185, 2.451, 17.884]]}, "notes_on_the_results": {"known_limit": "Where our DFT code holds a lanthanide's 4f shell in the core, it uses pslibrary's PAW files with an added f projector. That projector was set by agreement with VASP, so a repeat in VASP isn't wholly independent. "}, "run_times": ["melt and quench of 2 cells with the learned potential PET-MAD, 64 runs (166 atoms): 2,064 to 7,037 s each on 4 vCPUs (AMD EPYC, Intel Xeon).", "r²SCAN relaxation in our DFT code, 128 runs (166 atoms): 518 to 2,985 s each on 16 vCPUs (AMD EPYC, Intel Xeon).", "HSE06 single point in our DFT code, 4 runs (166 atoms): 875 to 1,582 s each on 16 vCPUs (AMD EPYC, Intel Xeon)."]}